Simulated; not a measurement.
{"formula": "Tl3CrSe4", "space_group": "I-43m", "property": "magnetic moments under pressure", "method": {"name": "r²SCAN+rVV10, from cells of slightly less and more volume with the shape and atoms relaxed, at 0 K", "program": "dft", "known_error": "In our tests of r²SCAN on three strongly magnetic metals, the net moment's fall with pressure was within 12% of the measured one in two of them, but three times too small in YFe₂, and in 29 crystals whose d ln m/d ln V was 1 or more, another meta-GGA found no magnetic order in half, and typically differed by a factor of two in the rest."}, "notes": ["The values leave out spin–orbit coupling.", "The remaining notes are on the crystal's structure and ground state.", "Without a U, r²SCAN+rVV10 can turn an insulating sulfide or selenide with moments into a metal, as r²SCAN did GaV₄S₈ in our tests, though most such metals had no gap in HSE06 either.", "r²SCAN+rVV10 can give a metal moments that are too large, or that the real one lacks, and can choose the wrong order."], "caution": "The crystal's structure or ground state is in some doubt; see the notes after the results.", "values": {"log_moment_slope_with_log_volume": -0.12, "hydrostatic_bulk_modulus_GPa": 29.4}, "structure": {"cell": {"a": 7.663}, "sites": [["Tl", "6b", 0, 0.5, 0.5], ["Cr", "2a", 0, 0, 0], ["Se", "8c", 0.1708, 0.1708, 0.1708]], "relaxed_in": "r²SCAN+rVV10", "starting_structure": "a calculated one, made by putting other elements into a structure from the Materials Project or the Crystallography Open Database and relaxing it with the learned potential PET-OMat"}, "ground_state": {"method": "r²SCAN+rVV10", "program": "dft", "energy_above_hull_meV_per_atom": 90, "magnetic_order": "ferromagnetic", "kind_of_order_is_decided_in_this_method": false}, "notes_on_the_results": {"notes": ["With 2% less and more volume (steps of 0.02 in ln V), and the shape and atoms relaxed, in the same magnetic order, the pressure changes by +0.62 and −0.56 GPa, which is a bulk modulus of 29.4 GPa.", "The integral of the spin density's size, which is 0.33 μB per atom, changes by +0.23% when squeezed and by −0.24% when stretched, so d ln m/d ln V is −0.12. The net moment doesn't change.", "The remaining notes are on the crystal's structure and ground state.", "The magnetic order is undecided, since the lowest states are too close to rank with confidence."]}, "run_times": {"this_property": ["r²SCAN+rVV10 relaxation in a fixed cell, 3 runs (8 atoms, 8×8×8 k-mesh, spin-polarised): from 7 s (1 step) to 22 s (3 steps) on 16 vCPUs, summing to 40 s."]}}